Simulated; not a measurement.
{"formula": "Li2CoFeO4", "space_group": "C2/c", "property": "magnetic ordering temperature, exchange couplings and magnons", "method": {"name": "r²SCAN+U (U = 2.3 eV on Co and 2.5 eV on Fe) fit to collinear orders' energies, with a classical Monte Carlo", "program": "The DFT code and UppASD 6.0.2", "known_error": "On oxides and fluorides with a U it was mostly too low, and came within a quarter of the measured ordering temperature for 7 of 9 in our first test but only 1 of 11 in a second, where it gave 0.1 to 2 times the measured one, and it was far too high for a ferromagnetic iodide."}, "notes": ["These values belong to the calculated collinear order, which may well not be the real one, and another order would have others.", "The couplings are from the energies of collinear orders, with the relaxed crystal held. 24 runs were made, in cells of up to 64 atoms. The k-meshes have 32 to 72 points.", "The model leaves out anisotropy, which can hold a collinear order against a small gain.", "The Curie–Weiss temperature is much rougher than an ordering temperature, and can have the wrong sign where couplings compete.", "A coupling's neighbours are the number of such pairs that an atom of its first site has, on average.", "With a U the couplings and magnons may still be too strong. Classical spins order too low, which can hide that in the temperature.", "The remaining notes are on the crystal's structure and ground state.", "In our tests on oxides, the gap in r²SCAN with a U missed measured ones by 0.5 eV on average, and was about as often too wide as too narrow.", "r²SCAN+U can choose the wrong magnetic order, or give one to a crystal that really has none.", "With a U, an order of the d orbitals can distort a crystal far more than it really does."], "caution": "Some of these results are doubtful; see the notes after them.", "values": {"curie_temperature_K": null, "mean_field_temperature_K": null, "curie_weiss_temperature_K": 121, "model_keeps_the_order": false, "magnon_bandwidth_meV": null, "mean_spins_with_what_they_induce_μB": {"Co": 4.0, "Fe": 5.0}, "chief_couplings": [{"pair": "Co–Co", "distance_Å": 2.92, "neighbours": 2, "J_meV": 8.0}, {"pair": "Co–Co", "distance_Å": 5.85, "neighbours": 2, "J_meV": -2.5}, {"pair": "Co–Co", "distance_Å": 5.86, "neighbours": 2, "J_meV": -3.0}, {"pair": "Co–Fe", "distance_Å": 2.93, "neighbours": 2, "J_meV": 6.0}, {"pair": "Co–Fe", "distance_Å": 2.97, "neighbours": 2, "J_meV": 7.0}, {"pair": "Co–Fe", "distance_Å": 5.05, "neighbours": 2, "J_meV": -1.1}, {"pair": "Co–Fe", "distance_Å": 5.06, "neighbours": 2, "J_meV": 1.1}, {"pair": "Fe–Fe", "distance_Å": 2.94, "neighbours": 2, "J_meV": 7.5}, {"pair": "Fe–Fe", "distance_Å": 5.85, "neighbours": 2, "J_meV": -2.2}, {"pair": "Fe–Fe", "distance_Å": 5.86, "neighbours": 2, "J_meV": -1.9}]}, "structure": {"cell": {"a": 8.181, "b": 8.396, "c": 5.845, "beta": 134.14}, "sites": [["Li", "4a", 0, 0, 0], ["Li", "4c", 0.25, 0.25, 0], ["Co", "4b", 0, 0.5, 0], ["Fe", "4d", 0.25, 0.25, 0.5], ["O", "8f", 0.0033, 0.2546, 0.015], ["O", "8f", 0.2346, 0.4941, 0.4937]], "relaxed_in": "r²SCAN+U (U = 2.3 eV on Co and 2.5 eV on Fe)", "starting_structure": "a calculated one from the Alexandria database"}, "ground_state": {"method": "r²SCAN+U", "program": "dft", "energy_above_hull_meV_per_atom": 92, "magnetic_order": "ferromagnetic", "kind_of_order_is_decided_in_this_method": false}, "notes_on_the_results": {"notes": ["They are fitted to E = −Σ J e·e over pairs of unit vectors, so a positive J favours parallel spins. There are 16 couplings, out to 5.9 Å, which take in those of longer bonds. Of the couplings, 6 are too small to tell from none, and taken as none. The fit has no separate term for 2 bonds within that reach, the shortest at 5.87 Å, so their couplings are either missing or taken in by others. The fit misses the energies by 0.67 meV per spin, where those energies span 30 meV per spin. So large a misfit could hide weak couplings that matter, so the results are rough.", "All of one atom's couplings add up to: Co +30.8, Fe +32.8 meV.", "Cooled in UppASD, the model ends in a spiral or canted state, 2.7 meV per spin below this order. That gain is 14.5% of the cooled state's energy. In that state the Co–Co pairs at 2.92 Å that are parallel in this order have a mean cosine of 0.00, and the Co–Co pairs at 5.86 Å that are parallel in this order have a mean cosine of −1.00.", "In a classical Monte Carlo (UppASD) the cooled state orders at 69 K, against 146 K in mean field. Since that state isn't the collinear order that was calculated, neither of its temperatures is given as a value.", "With the same couplings, quantum spins that all had one S would have mean-field and Curie–Weiss temperatures (S + 1)/S times as large as these classical ones. But the model's moments differ in size, and if the real spins do too, no such factor holds.", "The remaining notes are on the crystal's structure and ground state.", "The crystal's relaxation began in space group Imma with 16 atoms in the primitive cell, and didn't keep that symmetry.", "The gap depends on the magnetic order: on the k-points of the final runs in r²SCAN+U, an order with opposed spins at +3.0 meV per Co or Fe atom has a gap about 0.6 eV wider than the given order's."]}, "run_times": {"this_property": ["r²SCAN+U single point, 24 runs (spin-polarised): from 15 s (32 atoms, 72 k-points) to 2.0 min (64 atoms, 36 k-points) on 16 vCPUs, summing to 23 min.", "UppASD, classical Heisenberg Monte Carlo temperature scan with the model's ground state (8 spins and 56 couplings per cell, supercells of some thousands of spins): 34 s on 16 vCPUs (AMD EPYC).", "Together these used 6.2 vCPU-hours."]}}